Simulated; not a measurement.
{"formula": "BaS", "space_group": "Fm-3m", "property": "a first look at the mean thermal expansion and, from orthorhombic up, each axis's", "method": {"name": "quasi-harmonic phonons in a learned potential, starting from the crystal as relaxed in r²SCAN+rVV10", "program": "the learned potential PET-OMAD", "settings": {"potential": "PET-OMAD"}, "run_in": "PET-OMAD", "by_quantity": ["bulk modulus: PET-OMAD, Reuss's bound at 300 K, on a structure that the potential relaxed and DFT didn't", "Grüneisen parameter, linear thermal expansion: PET-OMAD, quasi-harmonic to first order, on a structure that the potential relaxed and DFT didn't, at 300 K", "heat capacity: PET-OMAD, quasi-harmonic to first order, at constant pressure, on a structure that the potential relaxed and DFT didn't, at 300 K", "mean linear thermal expansion: PET-OMAD, quasi-harmonic to first order, on a structure that the potential relaxed and DFT didn't"], "in_general": "The potential, not DFT, relaxes the crystal, whose phonons are calculated with it pulled and pushed. Grüneisen's relation gives the expansion, at the volume of 0 K. A potential's phonons can change erratically with strain. Which axis expands most is often wrong. The potential gives the forces and stresses. Our own scripts relax the crystal and take its compliance and force constants by finite differences, phonopy interpolates those, and the scripts sum over the modes.", "caveats": ["This first-order formula was chosen here over the full quasi-harmonic one because it matched measured expansions better, and this crystal may have been among those compared."]}, "structure": {"cell": {"a": 6.392}, "sites": [["Ba", "4a", 0, 0, 0], ["S", "4b", 0.5, 0.5, 0.5]], "relaxed_in": "r²SCAN+rVV10", "starting_structure": "a measured one from the Crystallography Open Database"}, "values": {"mean_linear_thermal_expansion_at_300_K_by_a_learned_potential_in_10⁻⁶/K": 14.5, "mean_linear_thermal_expansion_from_300_to_1000_K_by_a_learned_potential_in_10⁻⁶/K": 14.9, "mean_Grüneisen_parameter_at_300_K_by_a_learned_potential": 1.5, "thermal_pressure_coefficient_at_300_K_by_a_learned_potential_in_MPa/K": 1.87, "Reuss_bulk_modulus_at_300_K_by_a_learned_potential_in_GPa": "41.7 (and 43.5 at 0 K without vibrations)", "heat_capacity_at_constant_pressure_at_300_K_by_a_learned_potential_in_J/(K·mol_of_atoms)": 24.6, "thermal_expansion_along_a_at_300_K_by_a_learned_potential_in_10⁻⁶/K": 14.5, "thermal_expansion_along_b_at_300_K_by_a_learned_potential_in_10⁻⁶/K": 14.5, "thermal_expansion_along_c_at_300_K_by_a_learned_potential_in_10⁻⁶/K": 14.5}, "notes_on_the_results": {"notes": ["Thermal expansion, quasi-harmonic to first order, in the learned potential PET-OMAD, which learned PBEsol. The potential itself relaxed the crystal, to 31.94 Å³ per atom, and every value here is for that structure, which DFT didn't relax. The phonons are on a dense mesh, with the crystal pulled and pushed a little. It leaves out electrons, spins, defects, melting and other changes of phase, and any anharmonicity beyond the modes' shift with strain.", "At 300 K the mean linear coefficient is 14.5 × 10⁻⁶/K. The mean coefficient is 11.0 at 100 K, 13.8 at 200 K, 14.7 at 400 K, 14.9 at 500 K, 15.0 at 700 K and 15.0 at 1000 K, and averages 14.9 from 300 to 1000 K. The modes and the stiffness are kept as at 0 K, so a real crystal's coefficient usually rises further when hot.", "At 300 K the coefficient is the mean Grüneisen parameter, 1.50, times the heat capacity, 1.25 J/(K cm³), over three times the bulk modulus, 43.0 GPa by Reuss's bound, all at the volume that zero-point motion gives at 0 K. The first two multiply to the thermal pressure coefficient, by which the pressure rises at fixed volume: 1.87 MPa/K.", "The lower half of the modes, at 77 cm⁻¹ on average and with 94% of their kinetic energy on Ba, have a Grüneisen parameter of 1.15, and add 5.7 × 10⁻⁶/K to the mean coefficient. For the upper half (173 cm⁻¹, 94% on S) those are 1.86 and 8.8.", "Zero-point motion changes the static crystal's volume by +0.43%, and warming to 300 K by a further +0.98%. That takes the bulk modulus from the static crystal's 43.5 GPa to 41.7. The heat capacity at 300 K is 24.1 J/(K·mol of atoms) at constant volume, and 24.6 at constant pressure."]}, "run_times": {"this_calculation": ["The learned potential PET-OMAD, relaxation (2 atoms): 8 s on 4 vCPUs (AMD EPYC).", "The learned potential PET-OMAD, relaxation, and quasi-harmonic phonons in supercells (2-atom unit cell): 24 s on 4 vCPUs (AMD EPYC).", "Together these used 2.1 vCPU-minutes."]}}